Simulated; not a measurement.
{"material": "amorphous SiO₂/largely crystalline HfO₂ with an oxide layer of 75% Tb and 25% Mg", "family": "dipole layers between amorphous silica and largely crystalline hafnia", "design": {"dopant": "Tb", "codopant": "Mg", "share": 25}, "added_cations_1e14_per_cm2": {"Mg": 1.81, "Tb": 5.44}, "method": "Learned potentials made this structure. NEP89 quenched the two films, and PET-MAD relaxed them, and then, with every mass set to 25 u, melted the middle of the stack at 5000 K, held it at 3200 K for 4.5 ps, cooled it to 1400 K in 9 ps and then to 100 K, and relaxed it. r²SCAN in our DFT code at 500 eV (PAW, Γ point, dipole correction) then relaxed it for up to 12 steps, towards 0.12 eV/Å. Atoms tagged 0 stayed where the potentials put them, and those tagged 2 moved as one body. The undoped stacks' and crystalline oxides' values were calculated beforehand in our DFT code, with the same PAW files. A threshold shift is the vacuum step of a blank, which is the same stack with a layer of HfO₂, less this stack's. The learned potential is poor for open 4f shells, so it melted Y in place of Tb, and only the DFT relaxation tells the two apart. There Tb is trivalent, with its 4f electrons held in the core, so their levels are left out of the gap.", "check_against_measurements": "This method missed its check: for six elements, differences between mean shifts were 0.32 V off, where 0.25 was allowed and predicting no change gives 0.44. That supports a large change's direction, and not its size. The other quantities are unchecked. No measured shift was compared for Tb.", "limits": "There is no silicon channel, gate metal or fixed charge, and the layer was put at the interface by hand. The potentials have no explicit long-range electrostatics. PET-MAD's energies favour large dipoles more than r²SCAN's do, so it probably exaggerates differences between layers. The slab's free faces can set its gap. The melt's height is fixed by an assumed volume for each oxide, which the added thickness mostly repeats.", "note": "This is one small glass. Its step scatters from glass to glass by 0.6 to 1.2 V, depending on the layer, so only the mean of many is a prediction. A state's shares are as our DFT code divides it among the atoms, and another division would give other shares.", "caution": "Some of these results are doubtful; see the notes after them.", "zero_of_the_shifts": "The blank only adds HfO₂ to HfO₂, which should shift nothing, yet its vacuum step lies 0.26 ± 0.05 V from that of the stack with no layer, for an unknown cause. So the zero of these shifts is unsure by about that much, and those from the blank were mostly more negative than the measured ones.", "threshold_shift_of_all_cells_V": {"mean": -0.389, "standard_error": 0.071, "cells": 128, "mean_from_the_stack_with_no_layer": -0.124}, "r2SCAN": {"vacuum_step_hafnia_less_silica_eV": -1.996, "slab_gap_eV": 4.086, "highest_filled_state_shares": {"O": 0.94, "Si": 0.04, "Hf": 0.0, "Tb": 0.01, "Mg": 0.01}, "lowest_empty_state_shares": {"O": 0.41, "Si": 0.0, "Hf": 0.5, "Tb": 0.08, "Mg": 0.01}, "threshold_shift_V": 0.051, "largest_force_left_eV_per_angstrom": 0.377, "dopants": {"Mg": {"effective_coordination_number": 4.36, "oxygen_bond_angstrom": 2.065, "share_of_its_oxygens_on_Si": 0.44, "share_of_its_oxygens_on_Hf": 0.56}, "Tb": {"effective_coordination_number": 5.44, "oxygen_bond_angstrom": 2.285, "share_of_its_oxygens_on_Si": 0.58, "share_of_its_oxygens_on_Hf": 0.5}}, "Si_O_Si_bridges": 39, "oxygens_on_one_Si": 18, "O_O_bonds": 0}, "structure_from_the_learned_potentials": {"cell_angstrom": [10.5, 10.5, 29.0], "elements": "O O O O O Si Si O Si Si Si Si O O O O O O Si O O O Si O Si Si O Si Si O O O O O O Si O O O O Si O O O O Si Si Si O O O Si Si Si O O O O O O O Si O O O Si O O Si Si O O Hf Hf O Hf Hf O Hf O O O O O Hf O O O O Hf O O Hf Hf Hf Hf Hf O Hf O O Hf Hf O O O O O O O O Hf O O Hf O Hf O O O O O Hf O O Hf O O O O O Hf O O O O Hf O Hf O O O Hf O Tb Tb O O O O Mg O O O Tb Tb Tb Tb O O Mg O O", "tags": "1110001010101101001111000100110001011100111010110101001111011100011100002121211222111211111221211111222121112222222222212111111221222111211212221111111111111111111", "positions_angstrom": [[7.455, 0.439, 10.217], [0.964, 8.026, 9.378], [8.381, 7.818, 12.109], [3.056, 2.138, 5.422], [9.836, 2.84, 7.715], [6.588, 8.017, 8.672], [7.862, 6.755, 10.998], [6.633, 6.939, 7.468], [2.576, 8.25, 9.415], [5.746, 5.693, 6.98], [7.472, 0.896, 11.778], [9.728, 3.36, 6.16], [0.157, 1.685, 12.436], [4.25, 3.701, 13.263], [7.892, 8.933, 8.517], [6.309, 8.133, 14.92], [4.562, 0.267, 6.589], [6.863, 2.815, 7.655], [9.505, 2.793, 12.729], [2.114, 5.052, 12.973], [6.029, 1.258, 12.542], [6.474, 7.358, 10.174], [1.737, 2.535, 6.256], [1.404, 1.349, 7.332], [3.181, 6.99, 6.835], [0.132, 6.693, 9.786], [0.522, 5.616, 8.664], [4.098, 9.515, 7.456], [9.337, 9.166, 12.109], [3.541, 0.842, 13.89], [2.936, 9.624, 8.608], [5.341, 8.984, 8.345], [10.031, 4.957, 6.286], [0.224, 9.029, 12.859], [1.696, 6.51, 6.434], [1.306, 1.651, 11.235], [3.177, 8.116, 10.909], [2.134, 0.317, 11.367], [3.284, 7.019, 8.47], [5.412, 4.876, 8.341], [3.163, 4.1, 12.093], [0.526, 1.77, 9.816], [8.145, 2.401, 11.841], [1.871, 3.975, 7.024], [2.276, 2.954, 11.414], [6.883, 3.196, 6.06], [0.538, 5.372, 12.562], [0.457, 9.492, 16.222], [3.531, 8.483, 6.333], [10.386, 5.903, 13.931], [0.426, 2.668, 5.3], [5.119, 7.993, 13.815], [5.512, 3.273, 8.455], [0.095, 1.511, 8.287], [9.012, 6.737, 9.835], [7.413, 5.345, 11.533], [0.637, 6.35, 11.294], [10.141, 4.134, 12.077], [6.562, 4.777, 5.931], [4.078, 4.898, 11.046], [8.307, 10.344, 12.674], [8.606, 10.111, 9.351], [9.449, 0.382, 8.19], [4.343, 6.039, 6.255], [8.344, 2.953, 5.452], [5.103, 0.484, 13.705], [5.643, 2.821, 9.968], [8.993, 2.999, 14.229], [0.892, 5.282, 7.126], [4.426, 1.811, 6.213], [4.299, 2.592, 7.636], [5.72, 2.302, 5.365], [7.44, 1.771, 23.27], [9.823, 1.938, 17.317], [2.187, 0.627, 23.689], [9.033, 5.494, 18.498], [3.94, 1.778, 23.27], [4.705, 6.664, 16.845], [6.099, 0.778, 17.192], [2.184, 5.881, 23.697], [0.437, 3.031, 21.691], [9.187, 8.321, 23.639], [2.158, 3.808, 19.688], [10.002, 3.971, 16.867], [3.815, 9.827, 19.442], [5.692, 0.627, 23.693], [6.042, 1.71, 19.258], [7.167, 9.634, 17.754], [10.244, 8.207, 15.581], [7.47, 8.665, 19.417], [9.396, 1.9, 19.228], [0.435, 5.556, 21.883], [3.935, 7.031, 23.267], [0.295, 8.396, 19.551], [9.188, 9.689, 22.161], [4.197, 2.9, 19.268], [7.625, 2.894, 19.563], [5.539, 4.421, 20.014], [0.038, 6.32, 15.806], [9.07, 4.386, 20.106], [9.185, 5.879, 23.7], [0.436, 1.774, 23.27], [5.689, 9.692, 22.164], [5.704, 9.471, 20.068], [5.687, 5.883, 23.697], [3.563, 7.72, 18.926], [8.55, 6.108, 16.455], [1.303, 2.192, 17.718], [7.44, 0.306, 21.872], [5.687, 3.069, 23.644], [9.188, 3.066, 23.653], [2.186, 9.695, 22.161], [2.184, 8.322, 23.633], [0.436, 8.282, 21.68], [7.438, 7.028, 23.269], [0.436, 0.309, 21.875], [9.187, 4.438, 22.178], [7.447, 3.029, 21.691], [5.683, 8.323, 23.639], [3.769, 4.642, 18.053], [3.938, 8.283, 21.681], [10.024, 0.261, 16.347], [1.762, 4.295, 17.628], [6.655, 6.937, 18.516], [4.167, 10.042, 17.472], [6.622, 6.834, 16.305], [2.01, 6.13, 16.125], [7.442, 8.278, 21.683], [3.936, 5.555, 21.884], [5.045, 9.457, 13.076], [3.941, 0.309, 21.877], [5.687, 4.443, 22.175], [2.189, 3.068, 23.645], [9.294, 9.626, 19.976], [7.756, 1.933, 16.92], [2.56, 3.591, 15.853], [0.435, 7.03, 23.267], [4.569, 2.201, 17.314], [4.772, 6.156, 18.862], [9.186, 0.622, 23.691], [1.936, 9.487, 20.106], [7.439, 5.555, 21.883], [2.184, 4.442, 22.174], [3.939, 3.031, 21.688], [2.345, 9.421, 12.864], [3.08, 8.169, 16.68], [3.097, 1.24, 19.569], [0.479, 5.953, 18.12], [9.572, 9.566, 10.531], [9.072, 7.272, 19.376], [1.129, 2.096, 19.911], [0.955, 8.901, 17.7], [6.161, 5.155, 15.341], [1.878, 9.861, 15.519], [2.993, 1.456, 16.012], [6.032, 3.759, 11.763], [7.832, 3.86, 15.808], [3.798, 5.19, 14.931], [7.478, 4.227, 18.07], [3.645, 7.831, 14.543], [4.6, 6.758, 11.009], [5.213, 6.745, 12.848], [5.735, 0.681, 15.196]]}, "structure_after_r2SCAN": {"cell_angstrom": [10.5, 10.5, 29.0], "elements": "O O O O O Si Si O Si Si Si Si O O O O O O Si O O O Si O Si Si O Si Si O O O O O O Si O O O O Si O O O O Si Si Si O O O Si Si Si O O O O O O O Si O O O Si O O Si Si O O Hf Hf O Hf Hf O Hf O O O O O Hf O O O O Hf O O Hf Hf Hf Hf Hf O Hf O O Hf Hf O O O O O O O O Hf O O Hf O Hf O O O O O Hf O O Hf O O O O O Hf O O O O Hf O Hf O O O Hf O Tb Tb O O O O Mg O O O Tb Tb Tb Tb O O Mg O O", "tags": "1110001010101101001111000100110001011100111010110101001111011100011100002121211222111211111221211111222121112222222222212111111221222111211212221111111111111111111", "positions_angstrom": [[7.56, 0.536, 10.208], [0.933, 8.025, 9.374], [8.31, 7.737, 12.077], [3.056, 2.138, 5.422], [9.836, 2.84, 7.715], [6.588, 8.017, 8.672], [7.846, 6.695, 10.933], [6.633, 6.939, 7.468], [2.54, 8.254, 9.395], [5.746, 5.693, 6.98], [7.48, 0.846, 11.794], [9.728, 3.36, 6.16], [0.213, 1.443, 12.444], [4.27, 3.596, 13.169], [7.892, 8.933, 8.517], [6.31, 8.046, 14.556], [4.562, 0.267, 6.589], [6.863, 2.815, 7.655], [9.634, 2.557, 12.887], [2.103, 4.914, 12.864], [5.96, 1.14, 12.348], [6.456, 7.29, 10.128], [1.737, 2.535, 6.256], [1.404, 1.349, 7.332], [3.181, 6.99, 6.835], [0.095, 6.687, 9.755], [0.522, 5.616, 8.664], [4.098, 9.515, 7.456], [9.275, 9.065, 12.087], [3.478, 0.705, 13.604], [2.936, 9.624, 8.608], [5.341, 8.984, 8.345], [10.031, 4.957, 6.286], [0.154, 8.88, 12.828], [1.696, 6.51, 6.434], [1.306, 1.474, 11.18], [3.13, 7.997, 10.87], [2.051, 0.092, 11.167], [3.284, 7.019, 8.47], [5.412, 4.876, 8.341], [3.153, 3.938, 12.013], [0.472, 1.763, 9.826], [8.139, 2.316, 12.187], [1.871, 3.975, 7.024], [2.303, 2.733, 11.42], [6.883, 3.196, 6.06], [0.526, 5.213, 12.481], [0.436, 9.332, 15.871], [3.531, 8.483, 6.333], [10.332, 5.787, 13.799], [0.426, 2.668, 5.3], [5.125, 7.806, 13.481], [5.512, 3.273, 8.455], [0.095, 1.511, 8.287], [8.987, 6.776, 9.764], [7.553, 5.236, 11.425], [0.564, 6.201, 11.23], [10.18, 3.893, 12.164], [6.562, 4.777, 5.931], [4.0, 4.738, 10.921], [8.255, 10.238, 12.664], [8.625, 10.107, 9.344], [9.449, 0.382, 8.19], [4.343, 6.039, 6.255], [8.344, 2.953, 5.452], [5.025, 0.303, 13.422], [5.676, 2.803, 9.956], [9.394, 2.66, 14.503], [0.892, 5.282, 7.126], [4.426, 1.811, 6.213], [4.299, 2.592, 7.636], [5.72, 2.302, 5.365], [7.455, 1.417, 22.86], [9.833, 1.897, 16.63], [2.202, 0.274, 23.279], [9.007, 5.312, 18.272], [3.955, 1.424, 22.859], [4.775, 6.591, 16.586], [6.096, 0.482, 16.861], [2.199, 5.527, 23.287], [0.452, 2.677, 21.281], [9.202, 7.967, 23.228], [2.159, 3.575, 19.328], [10.132, 4.098, 16.71], [3.809, 9.627, 19.116], [5.707, 0.273, 23.282], [6.05, 1.382, 18.882], [7.046, 9.08, 17.204], [10.075, 8.058, 15.431], [7.506, 8.415, 19.075], [9.461, 1.672, 18.608], [0.45, 5.202, 21.472], [3.95, 6.677, 22.857], [0.353, 7.999, 19.136], [9.203, 9.335, 21.75], [4.213, 2.679, 18.885], [7.707, 2.525, 19.098], [5.535, 4.135, 19.632], [-0.013, 6.185, 15.651], [9.114, 4.013, 19.712], [9.2, 5.525, 23.29], [0.452, 1.42, 22.86], [5.704, 9.338, 21.754], [5.723, 9.201, 19.667], [5.702, 5.529, 23.286], [3.535, 7.503, 18.592], [8.487, 5.978, 16.252], [1.262, 2.064, 17.265], [7.455, -0.048, 21.462], [5.702, 2.716, 23.234], [9.203, 2.712, 23.242], [2.202, 9.341, 21.751], [2.199, 7.968, 23.223], [0.451, 7.928, 21.27], [7.453, 6.674, 22.859], [0.451, -0.045, 21.464], [9.202, 4.084, 21.767], [7.462, 2.675, 21.281], [5.698, 7.97, 23.229], [3.799, 4.474, 17.706], [3.953, 7.929, 21.271], [10.092, 0.172, 15.841], [1.752, 4.177, 17.336], [6.7, 6.623, 18.312], [4.174, 9.859, 17.149], [6.674, 6.951, 16.093], [1.965, 5.987, 15.966], [7.457, 7.924, 21.272], [3.951, 5.202, 21.474], [4.942, 9.289, 12.777], [3.956, -0.045, 21.466], [5.702, 4.09, 21.764], [2.204, 2.715, 23.234], [9.301, 9.343, 19.55], [7.694, 1.72, 16.614], [2.556, 3.477, 15.593], [0.45, 6.676, 22.856], [4.626, 2.016, 16.945], [4.778, 5.969, 18.562], [9.201, 0.268, 23.28], [1.951, 9.182, 19.724], [7.454, 5.201, 21.473], [2.199, 4.088, 21.763], [3.954, 2.677, 21.277], [2.297, 9.234, 12.743], [3.055, 8.021, 16.386], [3.057, 1.019, 19.13], [0.498, 6.052, 18.076], [9.545, 9.502, 10.526], [9.019, 7.001, 19.25], [1.047, 1.839, 19.394], [0.973, 8.854, 17.364], [6.182, 5.184, 15.083], [1.866, 9.602, 15.128], [2.969, 1.318, 15.721], [6.047, 3.779, 11.736], [7.693, 3.819, 15.588], [3.848, 5.115, 14.795], [7.495, 3.99, 17.745], [3.675, 7.568, 14.251], [4.5, 6.592, 10.725], [5.271, 6.562, 12.52], [5.677, 0.448, 14.9]]}, "notes_on_the_results": {"known_limit": "Where our DFT code holds a lanthanide's 4f shell in the core, it uses pslibrary's PAW files with an added f projector. That projector was set by agreement with VASP, so a repeat in VASP isn't wholly independent. "}, "run_times": ["melt and quench of 2 cells with the learned potential PET-MAD, 64 runs (163 atoms): 2,876 to 5,284 s each on 4 vCPUs (AMD EPYC, Intel Xeon).", "r²SCAN relaxation in our DFT code, 128 runs (163 atoms): 132 to 1,214 s each on 16 vCPUs (AMD EPYC, Intel Xeon).", "HSE06 single point in our DFT code, 4 runs (163 atoms): 536 to 1,090 s each on 16 vCPUs (AMD EPYC, Intel Xeon)."]}